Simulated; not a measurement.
{"formula": "La3Ni2Ru2P4", "space_group": "P-3m1", "property": "Mössbauer parameters", "of": {"nucleus": "99Ru"}, "method": {"name": "r²SCAN", "program": "dft", "known_error": "In our tests its isomer shifts missed 11 measured ones by 0.06 mm/s on average, of a range of 1.9."}, "notes": ["The parameters are for atoms at rest. Velocities are for the γ ray of 89.4 keV. The coupling is eQVzz, for the excited level's tabulated quadrupole moment Q of +231 mb (Stone, IAEA, INDC(NDS)-0833, 2021).", "The isomer shift is against Ru metal, from the density at the nucleus by a straight line that is fitted to the measured shifts of 11 sites. Four of those are complex ions, which we calculated in salts of our own choice. We haven't compared this nucleus's calculated couplings with measured ones."], "structure": {"cell": {"a": 3.957, "c": 15.297}, "sites": [["La", "1a", 0, 0, 0], ["La", "2c", 0, 0, 0.2739], ["Ni", "2d", "1/3", "2/3", 0.14], ["Ru", "2d", "1/3", "2/3", 0.5585], ["P", "2d", "1/3", "2/3", 0.4064], ["P", "2d", "1/3", "2/3", 0.864]], "relaxed_in": "r²SCAN", "starting_structure": "a calculated one from the Alexandria database"}, "values": {"sites": {"Ru": {"isomer_shift_mm_per_s": -0.41, "quadrupole_coupling_mm_per_s": -0.34, "Vzz_1e21_V_per_m2": -4.4, "asymmetry": 0, "Vzz_axis": "along c (towards a neighbouring P)"}}}, "ground_state": {"method": "r²SCAN", "program": "dft", "energy_above_hull_meV_per_atom": 62, "magnetic_order": "none"}, "notes_on_the_results": {"notes": ["By Löwdin's projections, Ru's d orbitals hold 7.45 electrons, and dxy + dx²−y² − (dxz + dyz)/2 − dz² is −0.05, with z along the axis of Vzz. These counts move charge from anions to cations, so they compare only between sites with like neighbours, and to about 0.03 electron. A positive imbalance makes Vzz more positive, but uneven p orbitals, which aren't counted, often outweigh it."]}, "run_times": {"this_property": ["r²SCAN single point with electric field gradients, 2 runs (11 atoms): 11 s (676 k-points) and 19 s (1,152 k-points) on 16 vCPUs (AMD EPYC).", "r²SCAN single point (11 atoms, 676 k-points): 15 s on 16 vCPUs (AMD EPYC).", "Together these used 12 vCPU-minutes."]}}